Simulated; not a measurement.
{"molecule": "AsHF2", "what": "The cross section and rate for the ionisation of difluoroarsine by electrons, with its polarisability, in the gas", "formula": "HAsF2", "about": "Each species is calculated as one molecule in vacuum, in its lowest form found. Molecules are chosen to fill series, and some have never been made.", "series": ["The ions of MHF2, in the gas", "The ions of AsF2X, in the gas", "The ions of AsHX2, in the gas", "The ions of AsH₃₋ₙFₙ, in the gas", "The ions of AsHFₙ, in the gas"], "method": {"structure": "The lowest form found of the neutral, a singlet, from starts that the learned potential OrbMol-v2 proposed. It was relaxed in ωB97X-D3(BJ), in PySCF.", "cross_section": "The binary-encounter-Bethe (BEB) model of Kim and Rudd (Phys. Rev. A 50, 3954), a formula with no fitted constant, on the binding and kinetic energies of Hartree–Fock orbitals from PySCF 2.15.1. Those are in def2-TZVP. The level with the largest share (94%) of the orbital that ωB97X-D3(BJ)'s ion lacks is moved to ωB97M-V's vertical ionisation energy, as is any that lies above that, and the others keep Hartree–Fock's energies, which are often too deep. The rates depend strongly on those levels, so they're rougher than the peak. It's the total over all the ions that a collision gives, but leaves out excitation followed by autoionisation. Orbitals of like energies are listed together. Atoms beyond Ne have that basis uncontracted, and SBKJC core potentials, after Huo and Kim (Chem. Phys. Lett. 319, 576). Ionisation from those cores is left out.", "on_G₀W₀'s_levels": "The same sum, on ωB97X-D3(BJ)'s orbitals in that basis, with their binding energies from PySCF's G₀W₀ (density-fitted, by analytic continuation), and with no level moved. Each estimates a band of the photoelectron spectrum, without spin–orbit coupling, though beyond about 20 eV a real band often breaks up into satellites. Levels that DFT puts deeper than 40 eV only keep DFT's energies, and are marked so. A level's make-up is Löwdin's, in the free atoms' orbitals.", "dipole_and_polarisability": "ωB97M-V without its VV10 term, in PySCF, with all electrons in x2c-TZVPPall and diffuse functions. The polarisability is the electronic part alone, from the dipole in small static fields."}, "checks_against_measurements": ["On 13 measured peak cross sections of main-group molecules (etchants, CO2 and halides of Si, Ga, Ge and Sn), BEB on Hartree–Fock's levels is off by a mean of 1.54 Å² (20.6%), and it misses the limits that were set beforehand (20% in values, 50% in their differences, and 85% of those with the right sign). Its mean signed error is -9.8%, and its largest is 3.71 Å². Its differences between related molecules are 38% off, and 10 of the 11 that are clearly not zero have the right sign. On those 13, BEB on G₀W₀'s levels is off by 22.7%, and misses the limits too. On 7 more (alcohols, oxides of nitrogen and C2H2), which are too few to judge, the two are off by 12.5% and 20.6%, or 16.1% and 19.5% with a rough value for SiMe4.", "The rates, and the cross sections away from the peak, aren't checked.", "On 240 measured photoelectron bands up to 20 eV, of 50 small closed-shell molecules with no metal (matched in order), G₀W₀ is off by a mean of 0.24 eV (1.6%) and at most 1.0 eV, which passes the limit of 3% that was set beforehand. On 58 measured first bands of closed shells, many with heavy atoms, G₀W₀ is off by a mean of 0.15 eV (1.3%) and at most 0.5 eV, which passes the limit of 3% that was set beforehand. Radicals' aren't checked.", "On 16 measured polarisabilities (of hydrides, halides, three metallocenes and OsO4), ωB97M-V is off by a mean of 0.31 Å³ (3.6%), which passes the limit of 6% that was set beforehand, as do its trends. It had no case like this one, so this counts as unchecked."], "vertical_ionisation_energy_eV": {"ωB97M-V": 11.27, "PBE0-D3(BJ)": 11.19, "r²SCAN-D4": 11.06, "B2GP-PLYP-D3(BJ)": 11.26, "CCSD(T)": 11.35}, "Hartree–Fock_orbitals_[binding_eV,kinetic_eV,electrons]": [[11.6, 28.2, 2, "moved to the ionisation energy"], [15.9, 55.8, 2], [17.1, 87.0, 2], [17.7, 84.4, 2], [18.4, 75.0, 2], [18.7, 67.0, 2], [18.9, 74.9, 2], [23.7, 40.8, 2], [42.9, 102.1, 4], [715.4, 1013.4, 4]], "BEB_cross_section_Å²": {"12 eV": 0.0769, "15 eV": 0.4, "20 eV": 1.13, "30 eV": 2.81, "50 eV": 4.47, "70 eV": 5.07, "100 eV": 5.24, "200 eV": 4.55, "500 eV": 2.89, "1000 eV": 1.81}, "its_peak": {"eV": 96, "Å²": 5.24}, "BEB_rate_coefficient_for_Maxwellian_electrons_m³_per_s": {"kT = 2 eV": {"value": 5.8e-17, "with_the_methods'_highest_and_lowest_ionisation_energies": [5.5e-17, 6.6e-17]}, "kT = 3 eV": {"value": 5.6e-16, "with_the_methods'_highest_and_lowest_ionisation_energies": [5.4e-16, 6.1e-16]}, "kT = 5 eV": {"value": 4.4e-15, "with_the_methods'_highest_and_lowest_ionisation_energies": [4.3e-15, 4.6e-15]}, "kT = 10 eV": {"value": 2.7e-14, "with_the_methods'_highest_and_lowest_ionisation_energies": [2.7e-14, 2.8e-14]}}, "on_G₀W₀'s_levels": {"G₀W₀_levels_[binding_eV,kinetic_eV,electrons,make-up]": [[11.4, 36.5, 2, "41% As 4p, 24% F 2p"], [14.6, 69.2, 2, "73% F 2p"], [14.9, 88.4, 2, "99% F 2p"], [15.4, 85.1, 2, "99% F 2p"], [16.2, 69.8, 2, "84% F 2p"], [16.8, 57.1, 2, "64% F 2p, 21% As 4p"], [17.1, 75.7, 2, "85% F 2p"], [21.6, 38.2, 2, "48% As 4s, 30% F 2p"], [36.9, 101.7, 4, "88% F 2s"], [673.6, 1012.9, 4, "100% F 1s", "DFT's"]], "BEB_cross_section_Å²": {"12 eV": 0.0544, "15 eV": 0.343, "20 eV": 1.39, "30 eV": 3.29, "50 eV": 5.13, "70 eV": 5.77, "100 eV": 5.94, "200 eV": 5.13, "500 eV": 3.24, "1000 eV": 2.02}, "its_peak": {"eV": 94, "Å²": 5.95}, "BEB_rate_coefficient_for_Maxwellian_electrons_m³_per_s": {"kT = 2 eV": 5.6e-17, "kT = 3 eV": 6e-16, "kT = 5 eV": 5e-15, "kT = 10 eV": 3.2e-14}, "agreement": "Its first level, at 11.38 eV, is 1% above ωB97M-V's vertical ionisation energy. Its peak is 13% above that on Hartree–Fock's levels, and its rate at kT = 3 eV is 7% above theirs."}, "in_ωB97M-V": {"dipole_moment_D": 2.51, "mean_polarisability_Å³": 4.63}, "atoms_in_ωB97X-D3(BJ)_Å": "As 0.000 0.000 0.000; H -0.799 1.002 0.839; F -0.021 0.994 -1.422; F 1.535 0.531 0.610", "run_times": ["ωB97X-D3(BJ) relaxations of a neutral species, with its vibrations, and its single points in four functionals and with spin–orbit coupling, and its ions at that structure, its Hartree–Fock orbitals and its dipole in small fields, in PySCF (4 atoms): 117 s on 4 vCPUs (AMD EPYC).", "ωB97X-D3(BJ) single points of a neutral and its cation, with the neutral's Hartree–Fock orbitals and G0W0 levels, in PySCF (4 atoms): 22 s on 4 vCPUs (AMD EPYC)."]}